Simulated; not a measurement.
{"formula": "LaAgOTe", "space_group": "P4/nmm", "property": "point defect", "of": {"defect": "Te on O's site"}, "method": {"name": "DD-RSH-CAM supercell at one k-point, with the atoms held where r²SCAN left them after a search in PBEsol, and corrected for its size", "program": "VASP 6.6.1, with our DFT code for the band gap and the permittivities, and pydefect 0.10.1 for the correction"}, "notes": ["Charges from +2 to −2 were calculated, in a supercell of 48 atoms whose images lie 9.5 Å apart. There, at one mean-value k-point, away from Γ, VASP relaxed 18 defect structures with PBEsol, and then, with r²SCAN, the best at each charge that the defect held. A relaxation stops, often at its first step in the second functional, once it is predicted to gain under 4 meV more in the first or 8 meV in the second, and that gain is counted. One that runs out of steps may have up to 50 meV left. The size correction (after Kumagai and Oba) uses a static permittivity of 17 to 21 by axis.", "An electron that might trap itself beside it wasn't sought. Only the nearest neighbours are listed, so longer bonds may be left out.", "In our tests on nine oxides of Zn, Cd or main-group metals, DD-RSH-CAM's gap was always wider than the measured one, by 0.7 eV on average. So this gap may be too wide, and levels may lie nearer one edge or both than is given.", "The remaining notes are on the crystal's structure and ground state.", "r²SCAN puts Cu's and Ag's filled d levels too high, so such a compound's gap is typically 0.6 to 1.1 eV too narrow, and can close.", "With spin–orbit coupling a gap in r²SCAN is usually too narrow, so it needn't be nearer the real one than the gap without."], "caution": "Some of these results are doubtful; see the notes after them.", "structure": {"origin_choice": 2, "cell": {"a": 4.236, "c": 9.983}, "sites": [["Ag", "2a", 0.75, 0.25, 0], ["La", "2c", 0.25, 0.25, 0.3838], ["O", "2b", 0.75, 0.25, 0.5], ["Te", "2c", 0.25, 0.25, 0.802]], "relaxed_in": "r²SCAN", "starting_structure": "a calculated one, made by putting other elements into a structure from the Materials Project or the Crystallography Open Database and relaxing it with the learned potential PET-OMat"}, "values": {"host_band_gap_eV": 2.7, "stable_charges": [1, 0, -2], "further_charges_may_be_stable": true, "transition_levels": [{"charges": "+1/0", "above_valence_band_eV": 0.35, "below_conduction_band_eV": 2.35}, {"charges": "0/-2", "above_valence_band_eV": 2.24, "below_conduction_band_eV": 0.45}]}, "ground_state": {"method": "r²SCAN", "program": "our DFT code", "energy_above_hull_meV_per_atom": 0, "magnetic_order": "none"}, "notes_on_the_results": {"notes": ["VASP then ran DD-RSH-CAM on five of the defect's structures and on the perfect cell, with the atoms held. Those are the states that were stable in r²SCAN or might become so, and the hybrid hasn't tested any other charge. The valence-band top is the perfect cell's highest level, moved by r²SCAN's step from its k-point to the true top, and the gap of 2.7 eV is DD-RSH-CAM's by our DFT code. These values leave out spin–orbit coupling, which narrows the ground state's gap by 0.23 eV. DD-RSH-CAM's share of exact exchange falls from 100% at short range to 13% at long range, which is the inverse of the crystal's electronic permittivity, and is half way between at 0.4 Å.", "As the Fermi level rises through the gap, the defect's charge goes from +1 to 0, then −2. (+1/0) lies 0.35 eV above the valence-band top and 2.35 eV below the conduction-band bottom. (0/−2) lies 2.24 eV above the valence-band top and 0.45 eV below the conduction-band bottom. It takes more than one electron at once, but there the charge −1 lies 0.05 eV higher, so near that a negative U isn't shown.", "Counting from the valence-band top, the study from r²SCAN's energies, in HSE06's gap of 2.4 eV, has (+1/0) at 0.19 eV; (0/−2) at 2.00 eV. That puts (+1/0) 2.21 eV and (0/−2) 0.40 eV below HSE06's conduction-band bottom. That study's energy at a charge of +1 isn't plain r²SCAN's, whose self-interaction tends to spread a carrier. The trapped hole's energy is taken from its orbital, as calculated in the same structure without that carrier.", "At a charge of 0, it has 4 La at 2.91 to 2.99 Å, 4 O at 3.07 to 3.41 Å and 1 Te at 3.53 Å, where O had 4 La at 2.41 Å, 4 O at 3.00 Å and 1 Te at 3.68 Å, and lies 0.4 Å off the site, and 2 La atoms have moved 0.8 Å away from the defect's site. At a charge of +1, with one unpaired electron and 55% of the atoms' spin on two Te, it has 4 La at 2.92 to 3.09 Å, 4 O at 3.02 to 3.49 Å and 1 Te at 3.27 Å, where O had 4 La at 2.41 Å and 4 O at 3.00 Å, and lies 0.6 Å off the site, and 2 La atoms have moved 0.8 to 0.9 Å away from the defect's site. At a charge of −2, it has 4 La at 2.98 to 3.04 Å, 4 O at 3.00 to 3.62 Å and 1 Te at 3.43 Å, where O had 4 La at 2.41 Å and 4 O at 3.00 Å, and lies 0.6 Å off the site, and one O atom has moved 1.0 Å off its site.", "At a charge of −2 at least one starting structure didn't settle, or rearranged the whole cell, and is left out. Much of the conduction-band bottom lies on La, whose 4f levels r²SCAN misplaces, so the defect's levels are less sure than usual."], "on_the_method": {"known_error": "This sort of defect wasn't checked systematically, but donors' levels deeper than 0.1 eV were 0.4 eV from measured ones on average, and anion vacancies' 0.2 eV."}}, "run_times": {"this_property": ["Our DFT code, r²SCAN DFPT permittivity and Born charges with their ground state (8 atoms, 100 k-points, further k-points of its own for the field's response): 22 s on 16 vCPUs (AMD EPYC).", "Our DFT code, RPA@r²SCAN dielectric matrix at one q-point with its ground state (8 atoms, 4 k-points, 747 empty bands, 150 eV screening cutoff): 24 s on 16 vCPUs (Intel Xeon).", "Our DFT code, DD-RSH-CAM single point (8 atoms, 64 k-points): 52 s on 16 vCPUs (Intel Xeon).", "Our DFT code, DD-RSH-CAM's screened stand-in single point with band energies (8 atoms, 64 k-points, bands at 2 k-points): 88 s on 16 vCPUs (Intel Xeon).", "Our DFT code, r²SCAN single point (8 atoms, 64 k-points): 4 s on 4 vCPUs (AMD EPYC).", "Our DFT code, HSE06 single point with band energies (8 atoms, 64 k-points, bands at 2 k-points): 66 s on 16 vCPUs (Intel Xeon).", "Our DFT code, r²SCAN single point with band energies (8 atoms, 147 k-points, bands at 4 k-points): 6 s on 4 vCPUs (AMD EPYC).", "Our DFT code, r²SCAN DFPT Γ-point phonons, permittivity and Born charges with their ground state (8 atoms, 100 k-points, further k-points of its own for the field's response): 32 s on 16 vCPUs (AMD EPYC).", "pydefect, finite-size charge corrections, 28 runs: 2 to 4 s each on 4 vCPUs, summing to 81 s.", "Its runs, timed or not, include those on the perfect crystal, and the semilocal search for the defect's structures."]}}